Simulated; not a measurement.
{"molecule": "dmbd", "what": "The cross section and rate for the ionisation of 2,3-dimethyl-1,3-butadiene by electrons, with its polarisability, in the gas", "formula": "C6H10", "smiles": "C=C(C)C(=C)C", "about": "Each species is calculated as one molecule in vacuum, in its lowest form found. Molecules are chosen to fill series, and some have never been made.", "method": {"structure": "The lowest form found of the neutral, a singlet, from starts that the learned potential OrbMol-v2 proposed. It was relaxed in ωB97X-D3(BJ), in PySCF.", "cross_section": "The binary-encounter-Bethe (BEB) model of Kim and Rudd (Phys. Rev. A 50, 3954), a formula with no fitted constant, on the binding and kinetic energies of Hartree–Fock orbitals from PySCF 2.15.1. Those are in def2-TZVP. The level with the largest share (100%) of the orbital that ωB97X-D3(BJ)'s ion lacks is moved to ωB97M-V's vertical ionisation energy, as is any that lies above that, and the others keep Hartree–Fock's energies, which are often too deep. The rates depend strongly on those levels, so they're rougher than the peak. It's the total over all the ions that a collision gives, but leaves out excitation followed by autoionisation. Orbitals of like energies are listed together.", "on_G₀W₀'s_levels": "The same sum, on ωB97X-D3(BJ)'s orbitals in that basis, with their binding energies from PySCF's G₀W₀ (density-fitted, by analytic continuation), and with no level moved. Each estimates a band of the photoelectron spectrum, without spin–orbit coupling, though beyond about 20 eV a real band often breaks up into satellites. Levels that DFT puts deeper than 40 eV only keep DFT's energies, and are marked so. A level's make-up is Löwdin's, in the free atoms' orbitals.", "dipole_and_polarisability": "ωB97M-V without its VV10 term, in PySCF, with all electrons in x2c-TZVPPall and diffuse functions. The polarisability is the electronic part alone, from the dipole in small static fields."}, "checks_against_measurements": ["On 13 measured peak cross sections of main-group molecules (etchants, CO2 and halides of Si, Ga, Ge and Sn), BEB on Hartree–Fock's levels is off by a mean of 1.54 Å² (20.6%), and it misses the limits that were set beforehand (20% in values, 50% in their differences, and 85% of those with the right sign). Its mean signed error is -9.8%, and its largest is 3.71 Å². Its differences between related molecules are 38% off, and 10 of the 11 that are clearly not zero have the right sign. On those 13, BEB on G₀W₀'s levels is off by 22.7%, and misses the limits too. On 7 more (alcohols, oxides of nitrogen and C2H2), which are too few to judge, the two are off by 12.5% and 20.6%, or 16.1% and 19.5% with a rough value for SiMe4.", "The rates, and the cross sections away from the peak, aren't checked.", "On 240 measured photoelectron bands up to 20 eV, of 50 small closed-shell molecules with no metal (matched in order), G₀W₀ is off by a mean of 0.24 eV (1.6%) and at most 1.0 eV, which passes the limit of 3% that was set beforehand. On 58 measured first bands of closed shells, many with heavy atoms, G₀W₀ is off by a mean of 0.15 eV (1.3%) and at most 0.5 eV, which passes the limit of 3% that was set beforehand. Radicals' aren't checked.", "On 16 measured polarisabilities (of hydrides, halides, three metallocenes and OsO4), ωB97M-V is off by a mean of 0.31 Å³ (3.6%), which passes the limit of 6% that was set beforehand, as do its trends. Its mean signed error is -2.2%, and its largest is 0.93 Å³. Its differences between related molecules are 11% off, and 23 of the 23 that are clearly not zero have the right sign."], "vertical_ionisation_energy_eV": {"ωB97M-V": 8.65, "PBE0-D3(BJ)": 8.52, "r²SCAN-D4": 8.44, "B2GP-PLYP-D3(BJ)": 8.7, "CCSD(T)": 8.93}, "Hartree–Fock_orbitals_[binding_eV,kinetic_eV,electrons]": [[8.7, 27.7, 2, "moved to the ionisation energy"], [10.9, 27.9, 2], [12.8, 36.3, 2], [13.7, 33.5, 2], [14.4, 31.0, 2], [14.8, 35.1, 2], [15.2, 26.7, 4], [15.8, 24.0, 2], [16.7, 30.0, 2], [17.8, 26.8, 2], [18.7, 35.8, 2], [21.8, 35.9, 2], [24.8, 38.3, 2], [25.8, 35.6, 2], [27.9, 39.7, 2], [30.4, 38.6, 2], [305.6, 435.9, 12]], "BEB_cross_section_Å²": {"10 eV": 0.279, "12 eV": 0.808, "15 eV": 1.92, "20 eV": 5.0, "30 eV": 9.73, "50 eV": 13.7, "70 eV": 14.6, "100 eV": 14.2, "200 eV": 11.2, "500 eV": 6.54, "1000 eV": 3.96}, "its_peak": {"eV": 74, "Å²": 14.6}, "BEB_rate_coefficient_for_Maxwellian_electrons_m³_per_s": {"kT = 2 eV": {"value": 4.3e-16, "with_the_methods'_highest_and_lowest_ionisation_energies": [3.8e-16, 4.8e-16]}, "kT = 3 eV": {"value": 3.1e-15, "with_the_methods'_highest_and_lowest_ionisation_energies": [2.8e-15, 3.3e-15]}, "kT = 5 eV": {"value": 1.9e-14, "with_the_methods'_highest_and_lowest_ionisation_energies": [1.8e-14, 2e-14]}, "kT = 10 eV": {"value": 9.8e-14, "with_the_methods'_highest_and_lowest_ionisation_energies": [9.6e-14, 1e-13]}}, "on_G₀W₀'s_levels": {"G₀W₀_levels_[binding_eV,kinetic_eV,electrons,make-up]": [[8.9, 29.6, 2, "95% C 2p"], [10.7, 29.8, 2, "84% C 2p"], [11.9, 36.8, 2, "76% C 2p, 22% H 1s"], [12.8, 35.2, 2, "67% C 2p, 31% H 1s"], [13.5, 31.8, 2, "65% C 2p, 32% H 1s"], [13.7, 35.4, 2, "75% C 2p, 23% H 1s"], [14.3, 27.2, 4, "60% C 2p, 36% H 1s"], [14.8, 24.4, 2, "70% C 2p, 25% H 1s"], [15.4, 30.5, 2, "70% C 2p, 24% H 1s"], [16.4, 27.1, 2, "69% C 2p, 24% H 1s"], [16.9, 36.7, 2, "50% C 2p, 27% H 1s"], [19.4, 36.6, 2, "41% C 2p, 32% C 2s"], [21.9, 39.4, 2, "50% C 2s, 32% H 1s"], [22.6, 36.4, 2, "44% C 2s, 29% C 2p"], [24.1, 40.2, 2, "59% C 2s, 21% C 2p"], [26.0, 39.1, 2, "73% C 2s"], [279.6, 435.4, 12, "99% C 1s", "DFT's"]], "BEB_cross_section_Å²": {"10 eV": 0.208, "12 eV": 0.749, "15 eV": 2.24, "20 eV": 5.85, "30 eV": 11.2, "50 eV": 15.4, "70 eV": 16.2, "100 eV": 15.6, "200 eV": 12.3, "500 eV": 7.11, "1000 eV": 4.29}, "its_peak": {"eV": 72, "Å²": 16.2}, "BEB_rate_coefficient_for_Maxwellian_electrons_m³_per_s": {"kT = 2 eV": 4.3e-16, "kT = 3 eV": 3.3e-15, "kT = 5 eV": 2.1e-14, "kT = 10 eV": 1.1e-13}, "agreement": "Its first level, at 8.88 eV, is 3% above ωB97M-V's vertical ionisation energy. Its peak is 11% above that on Hartree–Fock's levels, and its rate at kT = 3 eV is 9% above theirs."}, "in_ωB97M-V": {"dipole_moment_D": 0.0, "mean_polarisability_Å³": 11.8}, "atoms_in_ωB97X-D3(BJ)_Å": "C 0.000 0.000 0.000; C -0.760 0.702 -0.855; C -0.142 1.355 -2.068; C -2.228 0.863 -0.642; C -2.989 1.565 -1.497; C -2.847 0.210 0.571; H 1.076 -0.109 -0.167; H -0.409 -0.487 0.888; H 0.939 1.162 -2.107; H -0.296 2.447 -2.054; H -0.593 0.974 -2.998; H -2.580 2.051 -2.386; H -4.064 1.676 -1.329; H -2.395 0.591 1.501; H -3.928 0.403 0.610; H -2.693 -0.882 0.556", "run_times": ["ωB97X-D3(BJ) relaxations of a neutral species, with its vibrations, and its single points in four functionals and with spin–orbit coupling, and its ions at that structure, its Hartree–Fock orbitals and its dipole in small fields, in PySCF (16 atoms): 294 s on 8 vCPUs (AMD EPYC).", "ωB97X-D3(BJ) single points of a neutral and its cation, with the neutral's Hartree–Fock orbitals and G0W0 levels, in PySCF (16 atoms): 52 s on 4 vCPUs (AMD EPYC)."]}